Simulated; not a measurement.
{"formula": "YPt3", "space_group": "Pm-3m", "property": "relaxed structure and ground state", "method": {"name": "PBE", "program": "VASP 6.6.1", "in_general": "The crystal is relaxed with density functional theory in VASP, a plane-wave PAW code, using PBE, a GGA functional, with spin. DFT starts from a learned potential's guess (PET-MAD or PET-OMat) where that lies near the starting structure, and from the starting structure too where the guess goes far. A few collinear magnetic orders are tried wherever a moment survives, and the relaxation keeps the starting symmetry unless such an order lowers it. All this is at 0 K, for perfectly ordered crystals, without zero-point energy, spin–orbit coupling, a Hubbard U or long-range dispersion forces. VASP gives the energies, forces and stresses, and our own optimiser moves the atoms and the cell, with the stress corrected for the finite cutoff."}, "structure": {"cell": {"a": 4.123}, "sites": [["Y", "1a", 0, 0, 0], ["Pt", "3c", 0, 0.5, 0.5]], "relaxed_in": "PBE", "starting_structure": "a measured one from the Crystallography Open Database", "before_relaxation": {"space_group": "Pm-3m", "cell": {"a": 4.069}, "sites": [["Y", "1a", 0, 0, 0], ["Pt", "3c", 0, 0.5, 0.5]]}}, "values": {"volume_Å3_per_atom": 17.52, "density_g_per_cm3": 15.97, "formation_energy_eV_per_atom": -0.991, "band_gap_eV": 0.0, "magnetic_order": "none"}, "measured": ["Measured at an unlisted temperature: a = 4.069 Å (Erdmann and Keller, Journal of Solid State Chemistry 7, 40, 1973; COD 1537937). The relaxed volume is 4.0% larger."], "notes_on_the_results": {"notes": ["Relaxed YPt₃: space group Pm-3m, 4 atoms in the primitive cell, 17.52 Å³ per atom, 15.97 g/cm³", "Neighbours: Y has 12 Pt at 2.92 Å [cuboctahedron]. Pt has 4 Y at 2.92 Å and 8 Pt at 2.92 Å [cuboctahedron].", "Formation energy: −0.991 eV per atom, from hcp Y (space group P6_3/mmc) and fcc Pt (space group Fm-3m).", "Magnetism: no moments. No lower state came from starting with parallel spins.", "Band gap (PBE): none, so it is a metal. The density of states at the Fermi level, averaged over about 0.1 eV, is 0.79 per eV per atom."]}, "run_times": {"this_calculation": ["VASP, PBE single point, 3 runs (4 atoms, light settings): from 10 s (500 k-points) to 24 s (500 k-points, spin-polarised) on 16 vCPUs, summing to 45 s.", "The learned potential PET-OMat, finite-difference Hessian to precondition DFT's relaxation, 2 runs (4 atoms): 9 to 11 s each on 4 vCPUs (AMD EPYC).", "VASP, PBE relaxation, 2 runs (4 atoms, 2 steps): 17 s (250 k-points) and 36 s (1,458 k-points) on 16 vCPUs.", "VASP, PBE single point with band energies (4 atoms, 686 k-points, bands at 78 k-points): 28 s on 16 vCPUs (AMD EPYC).", "Together these used 35 vCPU-minutes."]}}